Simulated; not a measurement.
{"formula": "ZnF2", "space_group": "P4_2/mnm", "property": "the optical frequencies, with the atoms that move in each", "method": {"name": "lattice dynamics at Γ, starting from the crystal as relaxed in r²SCANh", "program": "our DFT code", "run_in": "r²SCANh", "as_run": ["Our DFT code calculated the vibrations at Γ by perturbation theory in r²SCANh, for the relaxed crystal."], "in_general": "The harmonic frequencies at the zone centre of the primitive cell are calculated in the ground state's own method and magnetic order, for a metal or an insulator. They leave out the longitudinal shift, anharmonicity and the rest of the zone, so they can't show that a crystal is stable. Against 15 or more crystals' measurements, r²SCAN's and HSE06's highest frequency was typically 2 or 3% off, more if soft. Our DFT code gives the force constants, or VASP the forces on displaced atoms, from which our own scripts take them. The scripts impose the crystal's symmetry and the acoustic sum rule, and find the modes."}, "notes": ["Our DFT code calculated the vibrations at Γ by perturbation theory in r²SCANh, for the relaxed crystal."], "structure": {"cell": {"a": 4.693, "c": 3.12}, "sites": [["Zn", "2a", 0, 0, 0], ["F", "4f", 0.3033, 0.3033, 0]], "relaxed_in": "r²SCANh", "starting_structure": "a measured one from the Crystallography Open Database"}, "values": {"lowest_optical_vibration_at_Γ_in_cm⁻¹": 62, "highest_vibration_at_Γ_without_the_longitudinal_shift_in_cm⁻¹": 528}, "notes_on_the_results": {"notes": ["Optical vibrations at Γ in cm⁻¹, each with the element that has the largest share of its kinetic energy: 62 (100% F), 121 (84% Zn), 171 (×2, 73% F), 249 (×2, 98% Zn), 252 (×2, 100% F), 256 (100% F), 300 (63% F), 350 (100% F), 364 (84% F), 392 (×2, 88% F), 528 (100% F). In a polar crystal these are the transverse frequencies.", "Each element's frequency in cm⁻¹, if one of its atoms moved in every primitive cell, all in step, with the other atoms held, as a root mean square over sites and directions: Zn 200 and F 301. That leaves out the forces between an atom and its own copies, the nearest 3.1 Å away, so an atom that moved alone could be far faster. The root mean square of all the frequencies at Γ, with the three acoustic ones as zero, is 271 cm⁻¹."]}, "run_times": {"this_calculation": ["Our DFT code, r²SCANh DFPT Γ-point phonons with their ground state (6 atoms, 128 k-points): 63 s on 16 vCPUs (AMD EPYC)."]}}